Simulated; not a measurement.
{"formula": "K3MnO3Se", "space_group": "R3c", "property": "refractive index and optical absorption", "method": {"name": "r²SCAN by independent particles, moved to HSE06's gap, without excitons, local fields, phonons or spin–orbit coupling", "program": "dft", "known_error": "We have no test on magnets, and in our tests on 54 other crystals with direct gaps over 1.2 eV, it missed the refractive index measured below the gap by 3% on average."}, "notes": ["In a magnet one shift for all transitions is crude, and those within an ion's own shell, which colour many such crystals, are missing.", "The onsets share the error of HSE06's gap. In our tests on 44 magnetic insulators of 3d metals, HSE06 missed the measured gap, mostly an edge of absorption, by 0.7 eV on average, and was usually too wide.", "Coordinates of k are in the reciprocal axes of the conventional cell.", "The remaining notes are on the crystal's structure and ground state.", "r²SCAN can choose the wrong magnetic order, or give one to a crystal that really has none."], "caution": "The crystal's structure or ground state is in some doubt; see the notes after the results.", "values": {"refractive_index_at_long_wavelengths": 1.85, "electronic_permittivity": 3.41, "refractive_index_at_589_nm": 1.92, "refractive_index_at_589_nm_by_polarisation": {"across c": 1.89, "along c": 1.98}, "birefringence_at_long_wavelengths": 0.063, "birefringence_at_589_nm": 0.087, "abbe_number": 12, "onset_of_direct_absorption_at_1_per_μm_eV": 2.97, "onset_above_band_gap_eV": 0.0, "onset_of_direct_absorption_at_10_per_μm_eV": 3.02, "direct_absorption_at_589_nm_per_μm": 0, "efficiency_of_an_ideal_solar_cell_0.5_μm_thick_by_direct_absorption_percent": 3.8}, "structure": {"cell": {"a": 9.592, "c": 13.222}, "sites": [["K", "18b", 0.0047, 0.3204, 0], ["Mn", "6a", 0, 0, 0.292], ["O", "18b", 0.0057, 0.1707, 0.8255], ["Se", "6a", 0, 0, 0.1157]], "relaxed_in": "r²SCAN", "starting_structure": "a calculated one, made by putting other elements into a structure from the Materials Project or the Crystallography Open Database and relaxing it with the learned potential PET-OMat"}, "ground_state": {"method": "r²SCAN", "program": "dft", "energy_above_hull_meV_per_atom": 23, "magnetic_order": "antiferromagnetic"}, "notes_on_the_results": {"notes": ["Every transition is moved up by 1.11 eV, which makes the least direct gap 2.97 eV, as in HSE06. That is also its band gap.", "The transition across r²SCAN's least direct gap, at a point near k = (0, 0, 1.14), is weak: its Kane energy 2|p|²/m is 0.06 eV, as a mean over polarisations (0.09 across c and 0.00 along c). That is summed over the 2 transitions within about 0.03 eV of the lowest. The first transition at that point whose mean Kane energy is 1 eV or more lies 2.45 eV higher. But absorption is strong just above that gap, so the transition across the least direct gap doesn't describe the edge.", "The polarisations' onsets lie close together: their spread, from where one reaches 1 per μm to where all do, is 0.01 eV.", "Up to 10 eV, the mean ε₂, smoothed by 0.1 eV, has 7 peaks, of which the lowest in energy and the most prominent are 1.1 at 3.5 eV, 3.6 at 4.4 eV, 6.6 at 5.4 eV and 5.6 at 6.0 eV.", "Sunlight (AM1.5G) offers 2.0 mA/cm² above the band gap of 2.97 eV, of which a film 500 nm thick on a mirror, with no reflection at its front, absorbs 1.6. With only the radiative loss of a perfect absorber with that gap, a film's efficiency would be 3.8%.", "The remaining notes are on the crystal's structure and ground state.", "Without a U, the gap in r²SCAN of a compound with moments on an open d shell can be several times too narrow."]}, "run_times": {"this_property": ["HSE06 single point with band energies (16 atoms, 3×3×3 k-mesh, bands at 5 k-points, spin-polarised): 2.0 min on 16 vCPUs (Intel Xeon).", "r²SCAN single point with independent-particle optics (16 atoms, 112 k-points, 153 bands, k·p interpolation between the k-points, spin-polarised): 88 s on 16 vCPUs (Intel Xeon).", "r²SCAN single point with independent-particle optics (16 atoms, 112 k-points, 1 k-point for the optics, 37 empty bands, spin-polarised): 94 s on 16 vCPUs (Intel Xeon).", "Together these used 81 vCPU-minutes."]}}